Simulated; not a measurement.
{"formula": "K4Rh3IrS8", "space_group": "R-3m", "property": "spin–orbit splittings at the band edges", "method": {"name": "r²SCAN with spin–orbit coupling", "program": "dft", "known_error": "In our tests on 11 semiconductors with no atom heavier than tellurium, r²SCAN's split-off energies were typically 5% under the measured ones (in Carrier and Wei, arXiv:cond-mat/0403409), while its gaps are usually too narrow, and its spin splittings have had only one test against measurement (Sakano et al., arXiv:1205.3005)."}, "notes": ["The bands, and so the gap, were made self-consistent with spin–orbit coupling, with no atom moved.", "The crystal has an inversion, which with time reversal keeps every level twofold, so no band's spins are split.", "Coordinates of k are in the reciprocal axes of the conventional cell.", "The remaining notes are on the crystal's structure and ground state.", "The gap in r²SCAN is typically 20 to 30% too narrow, by our tests."], "values": {"r²SCAN_gap_without_the_coupling_eV": 1.19, "r²SCAN_gap_with_the_coupling_eV": 1.16, "valence_top_at": "near k = (0, 0.31, 1.25)", "conduction_bottom_at": "zone-boundary point k = (0, 0.5, 1)", "valence_spin_splitting_meV": 0, "valence_spin_splitting_coefficient_α_eV_Å": 0, "conduction_spin_splitting_meV": 0, "conduction_spin_splitting_coefficient_α_eV_Å": 0}, "structure": {"cell": {"a": 7.376, "c": 20.332}, "sites": [["K", "3a", 0, 0, 0], ["K", "9e", 0.5, 0, 0], ["Rh", "9d", 0.5, 0, 0.5], ["Ir", "3b", 0, 0, 0.5], ["S", "6c", 0, 0, 0.2231], ["S", "18h", 0.1664, 0.8336, 0.556]], "relaxed_in": "r²SCAN", "starting_structure": "a calculated one from the Alexandria database"}, "ground_state": {"method": "r²SCAN", "program": "dft", "energy_above_hull_meV_per_atom": 0, "magnetic_order": "none"}, "notes_on_the_results": {"notes": ["Without the coupling, the conduction edge at the zone-boundary point k = (0, 0.5, 1) has three levels within 270 meV. With it, the second pair of levels there lies 176 meV higher than the first, and the third 266 meV higher. The closest fit to one threefold level has a split-off energy of under 1 meV. That doesn't count as a value, since unrelated levels can fit so small an energy by chance.", "Without the coupling, the valence edge isn't a threefold level that lies clear of the other bands, so it gets no split-off energy."]}, "run_times": {"this_property": ["r²SCAN+SOC single point with band energies (16 atoms, 3×3×3 k-mesh, with a search for the band edges over many further k-points): 9 s on 16 vCPUs (AMD EPYC)."]}}